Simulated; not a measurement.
{"formula": "Pb2(BO3)F", "space_group": "P6_3/m", "property": "electronic permittivity and Born charges", "method": {"name": "HSE06 perturbation theory, with the ions held, on the structure from r²SCAN", "program": "dft", "known_error": "In our tests of HSE06 on 19 crystals without moments, the electronic permittivity was typically 2% from the measured one, and at worst 35% too low."}, "notes": ["The indices and the reflectance, at normal incidence, hold well below the gap and above the vibrations, and the polarisability is by Clausius and Mossotti's relation. A single permittivity is a mean over directions, and the single index and the reflectance follow from the mean electronic permittivity. The principal indices are listed lowest first, and the birefringence is their spread.", "Tensors have x along a and y in the plane of a and b, and a Born tensor is that of the atom at its site's listed position, with a row for each direction of the field. An element's sites are numbered in the structure's order.", "The structure's stability wasn't tested in HSE06.", "The values leave out spin–orbit coupling.", "The remaining notes are on the crystal's structure and ground state.", "The gap in r²SCAN is typically 20 to 30% too narrow, by our tests.", "With spin–orbit coupling a gap in r²SCAN is usually too narrow, so it needn't be nearer the real one than the gap without."], "caution": "Some of these results are doubtful; see the notes after them.", "values": {"electronic_permittivity": 3.78, "refractive_index": 1.94, "principal_refractive_indices": [1.905, 1.905, 2.017], "birefringence": 0.111, "reflectance_below_the_gap": 0.103, "electronic_polarisability_Å3_per_formula_unit": 12.9, "electronic_permittivity_tensor": [[3.63, 0, 0], [0, 3.63, 0], [0, 0, 4.07]], "born_charges_e": [{"site": "Pb", "mean": 3.06, "tensor": [[2.76, 0.26, -0.05], [0.27, 3.43, 0], [-0.15, 0.16, 3.0]]}, {"site": "B", "mean": 2.23, "tensor": [[0.99, -1.38, 0], [-1.42, 2.69, 0], [0, 0, 3.01]]}, {"site": "O1", "mean": -2.19, "tensor": [[-1.16, 0.94, 0], [0.95, -2.33, 0], [0, 0, -3.09]]}, {"site": "O2", "mean": -2.2, "tensor": [[-2.24, -0.23, -0.32], [-0.18, -2.0, 0.79], [-0.39, 0.83, -2.35]]}, {"site": "F1", "mean": -1.79, "tensor": [[-1.78, -0.06, 0], [0.06, -1.78, 0], [0, 0, -1.81]]}, {"site": "F2", "mean": -1.74, "tensor": [[-2.17, 0.1, 0], [-0.1, -2.17, 0], [0, 0, -0.9]]}]}, "structure": {"cell": {"a": 7.292, "c": 14.668}, "sites": [["Pb", "12i", 0.0118, 0.3252, 0.1065], ["B", "6h", 0.0071, 0.6414, 0.25], ["O", "6h", 0.0014, 0.4489, 0.25], ["O", "12i", 0.0072, 0.7318, 0.1674], ["F", "2b", 0, 0, 0], ["F", "4f", "1/3", "2/3", 0.0705]], "relaxed_in": "r²SCAN", "starting_structure": "a measured one from the Crystallography Open Database"}, "ground_state": {"method": "r²SCAN", "program": "dft", "energy_above_hull_meV_per_atom": 0, "magnetic_order": "none"}, "notes_on_the_results": {"notes": ["Those differ slightly, which adds to the error of any difference between the runs, and can by itself fail a check.", "The field's k-mesh was a little too coarse. So HSE06's response is corrected by two thirds of the change that r²SCAN shows from that mesh to a converged one, since HSE06's electronic permittivity changed by about that share in our tests. Uncorrected, the mean electronic permittivity is 3.73.", "The remaining notes are on the crystal's structure and ground state.", "The ground state's band edges weren't searched for again with spin–orbit coupling, so its gap with that may be too wide."]}, "run_times": {"this_property": ["HSE06 single point (42 atoms, 4 k-points): 19 s on 16 vCPUs (Intel Xeon).", "HSE06 DFPT permittivity and Born charges with their ground state (42 atoms, 4 k-points): 18 min on 16 vCPUs (Intel Xeon).", "r²SCAN DFPT permittivity and Born charges with their ground state (42 atoms, 4 k-points): 2.5 min on 16 vCPUs (Intel Xeon).", "r²SCAN DFPT permittivity and Born charges with their ground state (42 atoms, 32 k-points, further k-points of its own for the field's response): 47 s on 16 vCPUs (AMD EPYC).", "Together these used 5.8 vCPU-hours."]}}